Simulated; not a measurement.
{"formula": "Tl2InGaBr4", "space_group": "P2/m", "property": "effective masses", "method": {"name": "r²SCAN+rVV10 without spin–orbit coupling or phonons, as the bare bands' conductivity masses, averaged over each edge's carriers at 300 K", "program": "The DFT code and BoltzTraP2 26.3.1", "known_error": "In our tests against HSE06 with spin–orbit coupling, r²SCAN's mean masses were 8% off for the electrons of 12 semiconductors and 13% off for the holes of nine, which were mostly too light."}, "notes": ["A carrier's mass is the harmonic mean over directions.", "The distance to the next band is the least at one k-point, among the states within 0.1 eV of the edge.", "Spin–orbit coupling on its heavy atoms can change the masses markedly.", "Coordinates of k are in the reciprocal axes of the conventional cell.", "The remaining notes are on the crystal's structure and ground state.", "Without spin–orbit coupling, the gap in r²SCAN+rVV10 of a halide of Tl or Pb is typically about 10% too narrow.", "With spin–orbit coupling a gap in r²SCAN+rVV10 is usually too narrow, so it needn't be nearer the real one than the gap without."], "structure": {"cell": {"a": 7.932, "b": 4.586, "c": 7.981, "beta": 109.39}, "sites": [["Tl", "1a", 0, 0, 0], ["Tl", "1f", 0, 0.5, 0.5], ["In", "1e", 0.5, 0.5, 0], ["Ga", "1g", 0.5, 0, 0.5], ["Br", "2m", 0.2587, 0, 0.745], ["Br", "2n", 0.2636, 0.5, 0.2618]], "relaxed_in": "r²SCAN+rVV10", "starting_structure": "a calculated one from the Alexandria database"}, "values": {"electron_mass_mₑ": 0.32, "electron_masses_by_direction_mₑ": {"along b": 0.31, "at 13° from [101]": 0.32, "at 12° from [10−1]": 0.33}, "electron_density_of_states_mass_mₑ": 0.42, "effective_density_of_conduction_states_at_300_K_per_cm3": 6.7e+18, "conduction_bottom_at": "zone-boundary point k = (0.5, 0.5, −0.5)", "distance_to_the_next_conduction_band_eV": 0.04, "hole_mass_mₑ": 0.34, "hole_masses_by_direction_mₑ": {"at 6° from c": 0.35, "across that direction": 0.34}, "hole_density_of_states_mass_mₑ": 0.5, "effective_density_of_valence_states_at_300_K_per_cm3": 8.8e+18, "valence_top_at": "zone-boundary point k = (0.5, 0.5, −0.5)", "distance_to_the_next_valence_band_eV": 0.56}, "ground_state": {"method": "r²SCAN+rVV10", "program": "dft", "energy_above_hull_meV_per_atom": 101, "magnetic_order": "none"}, "run_times": {"this_property": ["r²SCAN+rVV10 single point with band energies, 6 runs (8 atoms, 32 k-points): from 6 s (bands at 64 k-points) to 21 s (bands at 256 k-points) on 16 vCPUs (Intel Xeon), summing to 64 s.", "BoltzTraP2, band interpolation and Boltzmann transport (8 atoms, 3 bands, 574 irreducible k-points): 22 s on 4 vCPUs (Intel Xeon).", "Together these used 19 vCPU-minutes."]}}